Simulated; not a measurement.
{"formula": "TiCo6Sn6", "space_group": "P6/mmm", "property": "magnetic moments under pressure", "method": {"name": "r²SCAN, from cells of slightly less and more volume with the shape and atoms relaxed, at 0 K", "program": "dft", "known_error": "In our tests of r²SCAN on three strongly magnetic metals, the net moment's fall with pressure was within 12% of the measured one in two of them, but three times too small in YFe₂, and in 29 crystals whose d ln m/d ln V was 1 or more, another meta-GGA found no magnetic order in half, and typically differed by a factor of two in the rest."}, "notes": ["The values leave out spin–orbit coupling.", "The remaining notes are on the crystal's structure and ground state.", "r²SCAN puts the magnetic metals Cr, Fe and Co too low in energy beside many of their compounds, so one that has been made can seem unstable, most of all where that element is among its competing phases. r²SCAN puts grey tin, the reference for Sn, about 0.1 eV per atom too far below white tin, the metal (against the real difference in Mehl et al., arXiv:2010.07168). So a metal's formation energy can be about 0.1 eV too high for each Sn atom, as our fit to measured intermetallics also finds, with a wide scatter. That changes its energy above the hull only where elemental Sn is a competing phase.", "r²SCAN can give a metal moments that are too large, or that the real one lacks, and can choose the wrong order."], "values": {"log_moment_slope_with_log_volume": 0.97, "hydrostatic_bulk_modulus_GPa": 130}, "structure": {"cell": {"a": 5.3, "c": 8.545}, "sites": [["Ti", "1a", 0, 0, 0], ["Co", "6i", 0.5, 0, 0.2479], ["Sn", "2c", "1/3", "2/3", 0], ["Sn", "2d", "1/3", "2/3", 0.5], ["Sn", "2e", 0, 0, 0.3272]], "relaxed_in": "r²SCAN", "starting_structure": "a guess, made by putting other elements into a known structure and scaling its cell"}, "ground_state": {"method": "r²SCAN", "program": "dft", "energy_above_hull_meV_per_atom": 159, "magnetic_order": "antiferromagnetic"}, "notes_on_the_results": {"notes": ["With 2% less and more volume (steps of 0.02 in ln V), and the shape and atoms relaxed, in the same magnetic order, the pressure changes by +2.73 and −2.47 GPa, which is a bulk modulus of 130 GPa. Each 1% of volume changes a by 0.36% and c by 0.27%.", "The integral of the spin density's size, which is 0.82 μB per atom, changes by −1.96% when squeezed and by +1.92% when stretched, so d ln m/d ln V is 0.97."]}, "run_times": {"this_property": ["r²SCAN relaxation in a fixed cell, 5 runs (26 atoms, 300 k-points, spin-polarised): from 61 s (3 steps) to 78 s (1 step) on 16 vCPUs (Intel Xeon), summing to 5.6 min."]}}